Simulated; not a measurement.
{"material": "amorphous Al₇₄Si₁₈Y₈ oxide", "nominal_atomic_percent": {"Al": 28.57, "O": 61.39, "Si": 6.95, "Y": 3.09}, "how_its_cells_were_made": "The learned potential PET-MAD-S 1.6 cooled 6 melts of about 101 atoms (starting temperature 3100 to 3700 K) at 69 to 81 K/ps, with its pressure corrected to DFT's, to 45% of their starting temperature, and then to 300 K in a few ps. VASP, in r²SCAN+rVV10 without spin, then relaxed each glass's atoms and volume at 0 K. Springs kept the hot anions from pairing. So fast a quench leaves more disorder than a real glass has, and the composition may really crystallise or unmix.", "cell": "Number 2 of 6. One cell's values scatter about the glass's.", "atoms_in_the_cell": {"Al": 29, "O": 62, "Si": 7, "Y": 3}, "structure": {"method": "A learned potential's quench, last relaxed in r²SCAN+rVV10 by our DFT code.", "cubic_cell_side_angstrom": 10.447, "positions_angstrom": {"Al": [[5.18, 1.58, 6.49], [2.6, 7.19, 3.84], [8.72, 6.03, 5.82], [6.91, 3.37, 4.91], [2.9, 3.93, 2.85], [3.41, 1.34, 2.52], [9.87, 7.89, 3.42], [0.41, 2.53, 2.69], [8.34, 9.1, 6.64], [3.39, 2.02, 8.71], [6.38, 6.48, 1.21], [6.06, 7.75, 6.24], [9.35, 4.79, 3.6], [2.9, 9.21, 9.4], [8.7, 3.53, 0.65], [10.01, 1.3, 6.89], [4.48, 7.06, 8.89], [1.27, 8.37, 1.02], [4.62, 9.54, 4.53], [2.64, 1.01, 5.71], [6.21, 2.43, 9.48], [7.58, 7.38, 8.85], [9.11, 6.47, 1.07], [10.07, 9.45, 9.04], [6.01, 9.99, 8.74], [4.06, 4.72, 10.12], [6.07, 3.33, 2.19], [7.11, 8.57, 2.84], [4.22, 8.9, 1.73]], "O": [[9.08, 0.09, 6.02], [3.3, 5.57, 8.81], [2.89, 7.91, 8.06], [4.38, 2.87, 2.53], [0.87, 8.78, 3.88], [3.65, 8.54, 3.42], [1.88, 2.96, 9.16], [7.82, 7.01, 2.25], [6.69, 9.42, 7.17], [8.97, 4.83, 1.86], [5.32, 1.16, 8.23], [9.83, 6.35, 4.34], [6.29, 9.47, 4.18], [1.07, 8.83, 9.73], [7.17, 8.88, 9.83], [0.05, 0.54, 8.35], [9.35, 10.2, 0.01], [4.42, 0.15, 1.87], [2.0, 2.24, 1.9], [6.74, 1.9, 5.78], [3.04, 8.34, 0.56], [5.19, 6.08, 10.36], [7.87, 7.53, 5.99], [4.38, 0.69, 5.18], [2.22, 9.87, 6.4], [0.53, 5.85, 0.18], [7.46, 10.1, 1.86], [9.35, 3.83, 9.49], [2.95, 4.79, 1.07], [5.87, 5.15, 2.48], [3.55, 5.58, 3.62], [6.94, 0.81, 9.91], [2.38, 0.56, 3.87], [7.25, 2.67, 3.3], [5.36, 4.13, 4.86], [6.98, 3.5, 8.34], [10.08, 7.83, 1.61], [8.79, 5.42, 7.49], [5.71, 6.75, 4.77], [10.21, 3.34, 4.22], [2.28, 7.24, 5.55], [0.95, 4.54, 6.38], [6.04, 6.97, 7.91], [2.36, 3.21, 4.4], [5.69, 8.0, 1.8], [10.3, 0.9, 3.41], [6.92, 3.21, 0.63], [1.05, 4.5, 2.54], [4.54, 3.06, 9.74], [3.48, 2.14, 6.92], [1.0, 1.83, 5.97], [7.87, 6.36, 10.26], [9.21, 2.82, 7.07], [2.81, 0.52, 9.47], [8.06, 4.7, 4.88], [4.45, 8.58, 6.06], [9.84, 2.38, 1.26], [9.05, 8.34, 8.13], [8.62, 8.95, 3.82], [4.7, 8.92, 9.23], [1.81, 6.92, 2.23], [1.32, 10.05, 1.66]], "Si": [[7.78, 10.13, 0.31], [1.53, 5.54, 1.4], [1.05, 10.26, 3.26], [8.52, 3.88, 8.07], [1.05, 3.37, 5.34], [5.15, 5.48, 4.01], [2.86, 8.39, 6.5]], "Y": [[1.2, 4.85, 8.5], [8.01, 0.6, 4.04], [0.88, 1.31, 10.35]]}}, "density": {"method": "The volume that VASP's r²SCAN+rVV10 gave after the learned potential's quench.", "known_error": "It was 4% from the measured density (root mean square) in 45 oxide glasses and dense films.", "g_per_cm3": 3.26}, "thermal_conductivity": {"method": "Calculated by the harmonic theory of Allen and Feldman, in r²SCAN+rVV10 without spin, by our plane-wave PAW DFT code. That relaxed the cell's atoms again at its volume, to 0.003 eV/Å, and found its force constants by perturbation theory, at 500 eV and Γ. They were interpolated to 4×4×4 wavevectors, with the long-ranged forces of the Born charges. A mode's diffusivity sums its couplings to the others by the heat flux, and we gave that sum's delta function a Gaussian's standard deviation of 1.5 meV, which is four spacings of the lower half of the modes. The modes have Bose–Einstein statistics, and the structure is frozen at every temperature. Anharmonicity, the long free paths of sound waves, any electrons' heat and a film's interfaces are left out.", "known_error": "It usually reads low, and it failed its check on films. For about 55 bulk oxide glasses at room temperature, it gave a median 0.8 of the measured value, and 0.65 to 1.1 for eight in ten. About a quarter of those were measured as diffusivities, which we multiplied by our own heat capacities. For 19 oxide and nitride films the median was 0.8 too, but that range was 0.5 to 1.6, and it predicted the changes between one laboratory's films no better than assuming none. In–Zn and In–Ga–Zn oxides read 0.45 to 0.75, and no oxide of Hf or Zr could be checked. Other temperatures are nearly unchecked, and the cold values can be much lower still, as Si₃N₄'s was at 100 K.", "at_300_k_w_per_m_k": 1.23, "along_x_y_and_z_at_300_k_w_per_m_k": [1.21, 1.22, 1.26], "by_temperature_w_per_m_k": {"100 K": 0.491, "150 K": 0.762, "200 K": 0.968, "250 K": 1.12, "300 K": 1.23, "400 K": 1.38, "500 K": 1.46, "600 K": 1.52}}, "dielectric_response": {"method": "Perturbation theory in r²SCAN+rVV10 by our DFT code, on a shifted 2×2×2 mesh, with the ions' part from the harmonic modes at Γ. One soft mode can dominate that part in a cell.", "known_error": "These weren't themselves checked against measurements. In 356 oxide cells both constants were a median 2% above those of a method in VASP, whose static constant erred by about 25% against measured oxides. That one was 1.6 to 1.8 times too high for five of nine films with much La or Zr, and only 0.4 to 0.6 of the four highest measured constants, those of Nb₂O₅, SrTa₂O₆, LaLuO₃ and a bismuth borate.", "electronic_dielectric_constant": 2.82, "static_dielectric_constant": 8.9, "mean_born_charges_e": {"Al": 2.78, "O": -1.83, "Si": 3.09, "Y": 3.68}}, "run_times": ["r²SCAN+rVV10 relaxation, perturbation theory with a field and Allen–Feldman sums in our DFT code (101 atoms): 456 s on 16 vCPUs (AMD EPYC)."]}